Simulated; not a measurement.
{"formula": "Ti4C3N", "space_group": "Pm-3m", "property": "dilute substitutional solute", "of": {"solute": "O", "on_the_site_of": "N"}, "method": {"name": "r²SCAN supercell, relaxed in a fixed cell and corrected for its strain", "program": "dft", "known_error": "In pure non-magnetic metals, plain r²SCAN missed 22 measured heats of solution by 0.13 eV on average and up to 0.5, 32 changes of volume by 0.6 Å³ and up to 3.8, with transition metals' the worst, and 18 bindings with a vacancy by 0.07 eV and up to 0.2, and all three heats at saturation were 0.3 to 0.7 eV too high; no compound was checked."}, "notes": ["One atom of O took the place of one of N in a supercell of 72 atoms that repeats every 9.6 Å, and the atoms were relaxed in the fixed cell.", "No site between the atoms was calculated. Each relaxation kept its starting symmetry, so a lower form with less would have been missed. Zero-point motion and the entropy of vibrations are left out.", "Only the kinds of vacancy beside the solute were calculated, and the host's commonest may be another.", "An element's sites are numbered in the order in which the structure lists them."], "values": {"replaces": "N", "heat_of_solution_from_its_element_eV": -5.2, "chemical_potential_of_the_replaced_atom_for_that_heat_from_its_element_eV": -3.18, "heat_of_solution_at_saturation_eV": 0.04, "change_of_volume_Å3_per_solute_atom": 0.6, "strongest_binding_with_a_neighbouring_vacancy_that_is_not_rare_at_that_chemical_potential_eV": -0.23, "that_vacancy_is_of": "N"}, "structure": {"cell": {"a": 4.301}, "sites": [["Ti", "1a", 0, 0, 0], ["Ti", "3c", 0, 0.5, 0.5], ["C", "3d", 0.5, 0, 0], ["N", "1b", 0.5, 0.5, 0.5]], "relaxed_in": "r²SCAN", "starting_structure": "an ordered model of a disordered alloy, made by putting other elements into a structure from the Materials Project or the Crystallography Open Database and relaxing it with the learned potential PET-OMat"}, "ground_state": {"method": "r²SCAN", "program": "dft", "energy_above_hull_meV_per_atom": 0, "magnetic_order": "none"}, "notes_on_the_results": {"notes": ["Its heat of solution on N is −5.20 eV, counted from O₂ molecules, so dissolving it gives off heat. That is for the growth of the host that favours the solute most, with a chemical potential, counted from the element at 0 K, of −3.18 eV for N, in equilibrium with solid Ti₆C₅ from Alexandria and solid Ti₆C₃N₂ (structure by analogy). At saturation the heat on N is 0.04 eV, with chemical potentials, counted from the elements at 0 K, of −4.13 eV for O and −2.06 eV for N, in equilibrium with solid Ti₃C₂N from Alexandria and solid Ti₆C₅O (structure by analogy). That heat depends on how stable solid Ti₃C₂N and solid Ti₆C₅O really are, for which only a predicted structure was used. The higher that is, the less dissolves there. The other elements' sites weren't calculated, and may be cheaper.", "Relaxing moves the nearest atoms: 6 Ti by 0.06 Å outwards on average. By the cell's stress and the host's bulk modulus, each atom of O would swell the crystal by 0.6 Å³, or 6% of a mean atom's volume. No moment was put on the solute.", "Its binding energy with a vacancy of N at 4.30 Å is −0.23 eV, so they repel. There the O, which is on N, moves 0.01 Å towards the empty site. With other neighbours it is 0.72 eV for Ti2 at 2.15 Å. Each is counted from the solute and the vacancy in cells of their own, with every cell corrected for its strain. A lone vacancy takes −0.14 eV on N and 5.98 eV on Ti2, in the growth for which the heat of solution is given. A kind that takes over 0.3 eV more than the cheapest is rare, and its binding doesn't count."]}, "run_times": {"this_property": ["Choice of a supercell: 3 s on 16 vCPUs (AMD EPYC).", "r²SCAN single point, 13 runs: from 13 s (8 atoms, 1,944 k-points) to 5.7 min (71 atoms, 6×6×6 k-mesh) on 16 vCPUs (AMD EPYC), summing to 23 min.", "r²SCAN relaxation in a fixed cell, 10 runs (3×3×3 k-mesh): from 22 s (72 atoms, 4 steps) to 93 s (72 atoms, 6 steps) on 16 vCPUs (AMD EPYC), summing to 8.3 min.", "Together these used 8.3 vCPU-hours.", "Its runs, timed or not, include those on the perfect crystal, but not any shared ones behind its elements' energies and its competing phases."]}}